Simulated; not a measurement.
{"formula": "Nb2CoPt5", "space_group": "Amm2", "property": "relaxed structure and formation energy", "method": {"name": "r²SCAN", "program": "our DFT code", "known_error": "On magnetic metals in our tests, it missed measured formation enthalpies by 0.08 eV per atom and volumes by 2% on average. Its competing phases and elements may have used any of our builds. Put on one zero, their energies agreed within 0.13 meV per atom in nine of ten, but about one magnetic run in fifty ended in another state."}, "notes": ["A learned potential took the relaxation's first steps, and DFT finished it. No distortion of lower symmetry was looked for, except any that an order of spins or orbitals brings, so the crystal may be unstable against one.", "The values with spin–orbit coupling rest on a further run, with no atom moved and the spins started along c. All the others leave it out. In our tests on six compounds, our DFT code and VASP differed by 0.01 eV per atom on average in the coupling's effect on the formation energy.", "The hull is built from a list of measured and predicted phases of these elements, in the same method. Most of those were relaxed by a learned potential and then loosely by DFT, which in a few left the potential's cell as it was.", "In our tests the cohesive energies of 22 transition metals missed by 0.4 eV per atom on average, and a compound carries its elements' errors in proportion.", "The states at the Fermi level are averaged over about 0.1 eV.", "A label such as Nb1 counts that element's sites, in the structure's order.", "The formation energy is relative to bcc Nb, ferromagnetic fcc Co (lower in r²SCAN than its usual form) and fcc Pt.", "Our list of phases has no other structure of this formula, so none was compared.", "r²SCAN puts the magnetic metals Cr, Fe and Co too low in energy beside many of their compounds, so one that has been made can seem unstable, most of all where that element is among its competing phases. In our tests, the formation energies of CoSb, Co₂P, Zr₂Co, HfCo₂, FeGe, FeSi and Cr₃Si lay about 0.1 to 0.2 eV per atom above measured ones, but those of Pt's alloys with Cr or Fe (CrPt₃, FePt, FePt₃ and Fe₃Pt) lay about as far below.", "r²SCAN can give a metal moments that are too large, or that the real one lacks, and can choose the wrong order."], "values": {"formation_energy_eV_per_atom": -0.618, "energy_above_hull_meV_per_atom": 33, "cohesive_energy_eV_per_atom": 6.37, "band_gap_eV": 0.0, "states_at_fermi_level_per_eV_per_atom": 0.38, "unenhanced_sommerfeld_coefficient_mJ_per_K2_per_mol_of_atoms": 0.91, "density_g_per_cm3": 16.63, "volume_Å3_per_atom": 15.23, "magnetic_order": "antiferromagnetic", "kind_of_order_is_decided_in_this_method": true, "net_moment_μB_per_formula_unit": 0.0, "formation_energy_with_spin_orbit_eV_per_atom": -0.602, "band_gap_with_spin_orbit_eV": 0.0, "states_at_fermi_level_with_spin_orbit_per_eV_per_atom": 0.39, "dimensions_of_bonding": 3, "is_polar": true, "nearest_neighbours_Å": {"Pt–Pt": 2.69, "Nb–Pt": 2.71, "Co–Pt": 2.75}, "neighbours": {"Nb1": "10 Pt at 2.76 to 2.80 Å and 2 Co at 2.76 Å [anticuboctahedron]", "Nb2": "10 Pt at 2.71 to 2.83 Å and 2 Co at 2.84 Å [anticuboctahedron]", "Co": "8 Pt (4 at 2.75, 2 at 2.76 and 2 at 2.78 Å) and 4 Nb (2 at 2.76 and 2 at 2.84 Å) [anticuboctahedron]", "Pt1": "8 Pt (2 at 2.74 and 6 at 2.81 Å) and 4 Nb (2 at 2.76 and 2 at 2.78 Å) [anticuboctahedron]", "Pt2": "6 Pt at 2.69 to 2.85 Å, 4 Nb (1 at 2.76, 2 at 2.77 and 1 at 2.79 Å) and 2 Co at 2.76 and 2.78 Å [anticuboctahedron]", "Pt3": "6 Pt at 2.69 to 2.85 Å, 4 Nb (1 at 2.71, 2 at 2.80 and 1 at 2.83 Å) and 2 Co at 2.75 Å [anticuboctahedron]"}, "shortest_distances_of_other_pairs_Å": {"Nb–Nb": 3.93}, "lowest_mixture_of_other_formulas": [{"formula": "NbPt3", "space_group": "Pmmn", "share_of_atoms": 0.5, "formation_energy_eV_per_atom": -0.724, "structure_is_from": "the Materials Project"}, {"formula": "NbPt2", "space_group": "Immm", "share_of_atoms": 0.375, "formation_energy_eV_per_atom": -0.77, "structure_is_from": "the Materials Project"}, {"formula": "Co", "share_of_atoms": 0.125}], "energy_above_that_mixture_meV_per_atom": 33}, "structure": {"cell": {"a": 4.586, "b": 5.526, "c": 9.615}, "sites": [["Nb", "2a", 0, 0, 0], ["Nb", "2b", 0.5, 0, 0.3341], ["Co", "2a", 0, 0, 0.5076], ["Pt", "2b", 0.5, 0, 0.8357], ["Pt", "4d", 0, 0.2437, 0.2542], ["Pt", "4e", 0.5, 0.2438, 0.5791]], "relaxed_in": "r²SCAN", "before_relaxation": {"source": "a calculated one from the Open Quantum Materials Database", "space_group": "Amm2", "cell": {"a": 4.562, "b": 5.561, "c": 9.714}, "sites": [["Nb", "2a", 0, 0, 0], ["Nb", "2b", 0.5, 0, 0.3384], ["Co", "2a", 0, 0, 0.5023], ["Pt", "2b", 0.5, 0, 0.8349], ["Pt", "4d", 0, 0.2465, 0.251], ["Pt", "4e", 0.5, 0.2444, 0.5804]]}}, "run_times": {"relaxation_and_ground_state": ["The learned potential PET-OMat, first guess at the structure, which DFT may not use (8 atoms): 9 s on 4 vCPUs (AMD EPYC).", "Our DFT code, r²SCAN single point, 5 runs (8 atoms): from 18 s (80 k-points, spin-polarised) to 37 s (432 k-points, spin-polarised, light settings) on 4 vCPUs (AMD EPYC), summing to 2.4 min.", "Our DFT code, r²SCAN single point, 9 runs (spin-polarised): from 18 s (16 atoms, 180 k-points, light settings) to 73 s (32 atoms, 108 k-points, light settings) on 16 vCPUs (AMD EPYC), summing to 4.9 min.", "Our DFT code, r²SCAN relaxation, 2 runs (spin-polarised): 24 s (8 atoms, 336 k-points, 6 steps) and 40 s (16 atoms, 160 k-points, 5 steps) on 16 vCPUs (AMD EPYC).", "Our DFT code, r²SCAN single point with band energies (16 atoms, 360 k-points, bands at 145 k-points, spin-polarised): 75 s on 16 vCPUs (AMD EPYC).", "Our DFT code, r²SCAN single point with density of states (16 atoms, 108 k-points, 864-point k-mesh for the density of states, spin-polarised): 51 s on 16 vCPUs (AMD EPYC).", "Our DFT code, r²SCAN+SOC single point with density of states (16 atoms, 108 k-points, 864-point k-mesh for the density of states): 1.8 min on 16 vCPUs (AMD EPYC).", "Together these used 2.8 vCPU-hours."]}}